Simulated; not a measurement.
{"formula": "La2CP", "space_group": "P1", "property": "Bader charges", "method": {"name": "r²SCAN, with Bader's analysis of the density", "program": "our DFT code", "known_error": "In our tests on over 100 crystals, our DFT code's and VASP's mean charges of an element differed by 0.01 e in the median, and by about 0.3 e at most, in perchlorates, where our DFT code's match a calculation with all the electrons."}, "notes": ["Sites are numbered by element in the order of the structure's list, and are given only where an element's atoms differ by 0.05 e or more.", "A Bader charge is not an oxidation state: in a salt it's usually smaller, and in an alloy it also counts how the atoms share the space.", "Our own script averages the atoms' charges, and gives any maximum of the density on a bond between two like atoms of a non-metal or metalloid to those atoms.", "Electrons between the atoms, as in an electride, count as an atom's unless the density has a maximum there."], "values": {"mean_charges_e": {"La": 1.48, "C": -1.19, "P": -1.77}, "charges_of_unlike_sites_e": {"La1": 1.48, "La2": 1.47, "La3": 1.49, "La4": 1.5, "La5": 1.47, "La6": 1.44, "La7": 1.42, "La8": 1.48, "La9": 1.46, "La10": 1.51, "La11": 1.5, "La12": 1.53, "La13": 1.49, "La14": 1.48, "La15": 1.49, "La16": 1.49, "C1": -1.18, "C2": -1.24, "C3": -1.21, "C4": -1.18, "C5": -1.17, "C6": -1.19, "C7": -1.2, "C8": -1.15, "P1": -1.77, "P2": -1.76, "P3": -1.74, "P4": -1.79, "P5": -1.79, "P6": -1.76, "P7": -1.78, "P8": -1.79}, "mean_basin_volumes_Å3": {"La": 22.7, "C": 14.7, "P": 30.7}}, "structure": {"cell": {"a": 8.904, "b": 8.953, "c": 9.119, "alpha": 90.45, "beta": 90.08, "gamma": 90.12}, "sites": [["La", "1a", 0, 0, 0], ["La", "1a", -0.0015, 0.8946, 0.5736], ["La", "1a", 0.1202, 0.2549, 0.3556], ["La", "1a", 0.1241, 0.6431, 0.2377], ["La", "1a", 0.2152, 0.2565, 0.7226], ["La", "1a", 0.2327, 0.632, 0.8227], ["La", "1a", 0.3609, 0.8892, 0.4821], ["La", "1a", 0.3678, 0.9911, 0.1188], ["La", "1a", 0.4609, 0.5245, 0.4767], ["La", "1a", 0.4922, 0.4099, 0.1062], ["La", "1a", 0.6023, 0.7616, 0.8584], ["La", "1a", 0.6406, 0.1417, 0.7161], ["La", "1a", 0.7242, 0.7685, 0.231], ["La", "1a", 0.7514, 0.1402, 0.3472], ["La", "1a", 0.8679, 0.3784, 0.968], ["La", "1a", 0.8832, 0.5085, 0.5957], ["C", "1a", 0.123, 0.9496, 0.2659], ["C", "1a", 0.1607, 0.6479, 0.5383], ["C", "1a", 0.1684, 0.4954, 0.5107], ["C", "1a", 0.4244, 0.6778, 0.238], ["C", "1a", 0.4448, 0.7043, 0.0919], ["C", "1a", 0.9214, 0.2383, 0.73], ["C", "1a", 0.9239, 0.1931, 0.5861], ["C", "1a", 0.9738, 0.9196, 0.2831], ["P", "1a", 0.1823, 0.3221, 0.0422], ["P", "1a", 0.2981, 0.953, 0.7958], ["P", "1a", 0.4391, 0.2007, 0.4164], ["P", "1a", 0.5392, 0.4453, 0.7849], ["P", "1a", 0.6782, 0.08, 0.0327], ["P", "1a", 0.6774, 0.8325, 0.5467], ["P", "1a", 0.8011, 0.4571, 0.2844], ["P", "1a", 0.9245, 0.6977, 0.9096]], "relaxed_in": "r²SCAN", "starting_structure": "a calculated one from the Materials Project"}, "ground_state": {"method": "r²SCAN", "program": "our DFT code", "energy_above_hull_meV_per_atom": 8, "magnetic_order": "none"}, "run_times": {"this_property": ["Our DFT code, r²SCAN single point with Bader charges (32 atoms, 128 k-points): 2.0 min on 16 vCPUs (AMD EPYC)."]}}